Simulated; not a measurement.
{"material": "amorphous Si₈₄La₁₆ oxynitride with 79% N", "family": "silicate glasses and oxynitrides", "design": {"base": "Si", "second": "La", "second_percent": 16, "third": null, "third_percent": 0, "fourth": null, "fourth_percent": 0, "nitrogen": 79}, "nominal_atomic_percent": {"La": 6.73, "N": 45.76, "O": 12.16, "Si": 35.35}, "method": "The learned potential PET-MAD-S 1.6 cooled 6 melts of about 101 atoms (starting temperature 3300 to 4000 K) at 74 to 89 K/ps, with its pressure corrected to DFT's, to 45% of their starting temperature, and then to 300 K in a few ps. r²SCAN+rVV10 then relaxed each glass's atoms and volume at 0 K. Springs kept the hot anions from pairing. So fast a quench leaves more disorder than a real glass has, and the composition may really crystallise or unmix. VASP then calculated the cells in r²SCAN+rVV10 at one k-point, without spin. A cell counts as relaxed if no force is over 0.15 eV/Å. A learned potential proposes how the ions follow a strain or a field, and directions in which it slides are pinned. That can leave one cell's modulus a fifth too high. The moduli are Voigt's averages, an upper bound. Neighbours are counted within 1.32 times the cation's usual distance to its three nearest anions, and their means are over the cations. The mean bond length averages each kind of bond's median. The formation energy is from the elements' crystals and molecules, whose runs had their own cutoff and k-meshes, with no correction. ε∞ and the Born charges are plain r²SCAN's. The spectrum is VASP's r²SCAN+U, with a U of 3 eV on La's 4f shell, in Dudarev's form. It is of independent electrons on a 2×2×2 mesh, with the empty bands raised by HSE06's shift from r²SCAN+U's levels. Tauc's line is fitted where α is 30,000 to 200,000 per cm, and no gap is given where it ends well below the cells' lowest transitions. The index is at 633 nm, from ε∞ in a finite field, with that spectrum's dispersion.", "check_against_measurements": {"summary": "Against measurements on dense films and bulk glasses of oxides and oxynitrides, this method's mean error, and its root-mean-square error in a change, were: density 1% low and 5% (45 cases); Young's modulus 18% low and 21% (29 cases); index 1% high and 3% (34 cases); dielectric constant κ 3% low and 37% (76 cases); Tauc gap 13% low and 23% (31 cases, and 1 with no value). Over amorphous materials of all sorts, they were 1% high and 2% for 50 bond lengths, and 1% high and 13% for 53 coordination numbers. No formation energy or thermal conductivity was compared. Those cases had no U on La, so the Tauc gap and the index with it haven't been compared with measurements.", "properties": {"density": {"bar": "met", "least_change_taken_as_resolved": "12%"}, "Young's modulus": {"bar": "missed, with an error in a change of 21% (23% among films), against a bar of 11% and 64% for predicting no change", "least_change_taken_as_resolved": "26%"}, "refractive index": {"bar": "missed, with an error in a change of 4.1% among films, against a bar of 3.5% and 19% for predicting no change", "least_change_taken_as_resolved": "7%"}, "dielectric constant κ": {"bar": "missed, with an error in a change of 37% (45% among films), against a bar of 15% and 90% for predicting no change", "least_change_taken_as_resolved": "45%"}, "Tauc gap": {"bar": "missed, with an error in a change of 23%, against a bar of 9% and 39% for predicting no change", "least_change_taken_as_resolved": "26%"}, "mean bond length": {"bar": "missed, with an error in a change of 2.7% among films, against a bar of 2% and 22% for predicting no change", "least_change_taken_as_resolved": "4%"}, "mean coordination number": {"bar": "missed, with an error in a change of 13% (15% among films), against a bar of 10% and 69% for predicting no change", "least_change_taken_as_resolved": "17%"}}}, "density_g_per_cm3": {"mean": 3.729, "standard_error": 0.042, "cells": 6}, "youngs_modulus_gpa": {"mean": 168.107, "standard_error": 4.599, "cells": 6}, "refractive_index": {"mean": 2.041, "standard_error": 0.013, "cells": 4}, "static_dielectric_constant": {"mean": 12.285, "standard_error": 0.554, "cells": 4}, "tauc_gap_ev": {"mean": 4.204, "standard_error": 0.116, "cells": 4}, "mean_coordination": {"mean": 4.475, "standard_error": 0.029, "cells": 6}, "mean_bond_length_angstrom": {"mean": 1.943, "standard_error": 0.009, "cells": 6}, "formation_energy_ev_per_atom": {"mean": -1.574, "standard_error": 0.01, "cells": 6}, "reuss_lower_bound_on_youngs_modulus_gpa": 159.127, "neighbours": {"La": {"N": {"number": 5.049, "median_distance_angstrom": 2.647}, "O": {"number": 1.878, "median_distance_angstrom": 2.514}}, "N": {"La": {"number": 0.747, "median_distance_angstrom": 2.647}, "Si": {"number": 2.621, "median_distance_angstrom": 1.732}}, "O": {"La": {"number": 1.041, "median_distance_angstrom": 2.514}, "Si": {"number": 1.77, "median_distance_angstrom": 1.662}}, "Si": {"N": {"number": 3.393, "median_distance_angstrom": 1.732}, "O": {"number": 0.612, "median_distance_angstrom": 1.662}}}, "spectrum": {"note": "Near and below the gap it includes the defect states that so fast a quench leaves.", "photon_energy_ev": [3.2, 3.7, 4.2, 4.7, 5.2, 5.7, 6.2, 6.7, 7.2], "epsilon_2": [0.0, 0.002, 0.05, 0.235, 0.579, 1.147, 1.847, 2.532, 3.097]}, "notes_on_the_results": {"remarks": ["HSE06's highest filled and lowest empty levels at Γ, which may be a defect's, lie 4.24, 3.91, 4.05, 3.72 eV apart in the cells. It puts the six levels on each side of the gap 0.92 eV further apart, on average, than r²SCAN+U does.", "Tauc's line is fitted to the cells' mean r²SCAN+U spectrum of independent electrons, raised by that much, where α is 30,000 to 200,000 cm⁻¹. α first reaches 10,000 cm⁻¹ at 4.40 eV and 100,000 cm⁻¹ at 5.50 eV.", "The cells' own indices are 2.054, 2.052, 2.001, 2.057, and those cells' mean density is 3.736 g/cm³."]}, "run_times": ["melt and quench on the learned potential PET-MAD-S 1.6 (with VASP's single points, to correct its pressure), 6 runs (100 to 102 atoms): 5,254 to 9,557 s each on 4 vCPUs (AMD EPYC).", "r²SCAN+rVV10 relaxation in VASP, 6 runs (100 to 102 atoms): 404 to 835 s each on 16 vCPUs (AMD EPYC, Intel Xeon).", "r²SCAN response to a field in VASP, 4 runs (100 to 102 atoms): 798 to 1,902 s each on 16 vCPUs (AMD EPYC, Intel Xeon).", "r²SCAN+rVV10 force constants in VASP, 4 runs (100 to 102 atoms): 422 to 592 s each on 16 vCPUs (AMD EPYC, Intel Xeon).", "r²SCAN+rVV10 elastic constants in VASP, 6 runs (100 to 102 atoms): 659 to 1,304 s each on 16 vCPUs (AMD EPYC, Intel Xeon).", "HSE06 levels in VASP, 4 runs (100 to 102 atoms): 105 to 202 s each on 16 vCPUs (AMD EPYC, Intel Xeon).", "r²SCAN+U levels in VASP, 4 runs (100 to 102 atoms): 126 to 175 s each on 4 vCPUs (AMD EPYC, Intel Xeon).", "r²SCAN+U optical spectrum in VASP, 4 runs (100 to 102 atoms): 425 to 826 s each on 16 vCPUs (AMD EPYC)."]}